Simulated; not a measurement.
{"formula": "La2Pd4InSn", "space_group": "P-3m1", "property": "plasma frequency and Fermi velocity", "method": {"name": "r²SCAN", "program": "The DFT code and BoltzTraP2 26.3.1", "known_error": "In our tests on 28 metals, its plasma frequencies missed the measured ones by 13% in the median and were mostly too high, most of all in the magnets Fe and FeSn, at 1.7 and 2.6 times the measured."}, "notes": ["BoltzTraP2 interpolated the bands from 984 irreducible k-points. The sums over the Fermi surface are at 300 K, without spin–orbit coupling. The plasma frequency is Drude's, unscreened. All electrons are taken to have one mean free path λ, which isn't calculated. Correlations that make electrons heavier are left out."], "structure": {"cell": {"a": 4.664, "c": 9.384}, "sites": [["La", "2d", "1/3", "2/3", 0.251], ["Pd", "2d", "1/3", "2/3", 0.5775], ["Pd", "2d", "1/3", "2/3", 0.9257], ["In", "1a", 0, 0, 0], ["Sn", "1b", 0, 0, 0.5]], "relaxed_in": "r²SCAN", "starting_structure": "a calculated one from the Open Quantum Materials Database"}, "values": {"plasma_frequency_eV": 4.39, "rms_fermi_velocity_1e5_m_per_s": 5.44, "resistivity_times_mean_free_path_1e-16_ohm_m2": 15.4, "lowest_plasma_frequency_eV": 2.58, "highest_plasma_frequency_eV": 5.05, "resistivity_times_mean_free_path_along_best_axis_1e-16_ohm_m2": 12.1, "resistivity_times_mean_free_path_along_worst_axis_1e-16_ohm_m2": 32.9}, "ground_state": {"method": "r²SCAN", "program": "dft", "energy_above_hull_meV_per_atom": 16, "magnetic_order": "none"}, "notes_on_the_results": {"notes": ["The plasma frequency is 5.05 eV in the ab plane and 2.58 along c, with a root mean square of 4.39. On their own k-mesh, these sums have 0.55 states per eV and atom at the Fermi level.", "The resistivity times λ is 12.1 × 10⁻¹⁶ Ω m² in the ab plane and 32.9 along c, with a harmonic mean of 15.4."]}, "run_times": {"this_property": ["r²SCAN single point with band energies (8 atoms, 375 k-points, bands at 58 k-points): 19 s on 4 vCPUs (AMD EPYC).", "r²SCAN single point with band energies, 6 runs (8 atoms, 375 k-points): from 11 s (bands at 136 k-points) to 26 s (bands at 984 k-points) on 16 vCPUs (AMD EPYC), summing to 1.7 min.", "BoltzTraP2, band interpolation and Boltzmann transport, 4 runs (8 atoms, 6 bands): from 4 s (58 irreducible k-points) to 10 s (984 irreducible k-points) on 4 vCPUs (AMD EPYC), summing to 27 s.", "Together these used 30 vCPU-minutes."]}}